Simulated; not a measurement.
{"formula": "CuBr2·4H2O", "space_group": "P2_1/c", "property": "band gap", "method": {"name": "HSE06, without phonons or spin–orbit coupling", "program": "dft", "known_error": "In our tests on nine magnetic oxides of copper, HSE06's gap was always wider than the measured one, by 1.4 eV on average."}, "notes": ["Whether the gap is direct is judged in the zone of the magnetic cell, which is twice as large as the crystal's primitive cell and folds its bands.", "Excitations within a partly filled d shell can absorb light far below this gap.", "The remaining notes are on the crystal's structure and ground state.", "r²SCAN+rVV10 can choose the wrong magnetic order, or give one to a crystal that really has none."], "values": {"band_gap_eV": 2.87, "gap_type": "indirect, but nearly direct", "least_direct_gap_eV": 2.89, "sizes_of_the_largest_moments_within_atomic_spheres_μB": {"Cu": 0.69}}, "structure": {"cell": {"a": 4.118, "b": 7.133, "c": 11.74, "beta": 105.46}, "sites": [["Cu", "2a", 0, 0, 0], ["O", "4e", 0.158, 0.0599, 0.1691], ["O", "4e", 0.2462, 0.057, 0.707], ["H", "4e", 0.0006, 0.517, 0.2848], ["H", "4e", 0.2114, 0.1909, 0.6877], ["H", "4e", 0.2273, 0.5092, 0.1327], ["H", "4e", 0.3793, 0.0018, 0.2092], ["Br", "4e", 0.4113, 0.7525, 0.5207]], "relaxed_in": "r²SCAN+rVV10", "starting_structure": "a calculated one from the Materials Project"}, "ground_state": {"method": "r²SCAN+rVV10", "program": "dft", "energy_above_hull_meV_per_atom": 0, "band_gap_eV": 1.27, "magnetic_order": "antiferromagnetic"}, "run_times": {"this_property": ["HSE06 single point with band energies (60 atoms, 12 k-points, bands at 5 k-points, spin-polarised): 79 s on 32 vCPUs (AMD EPYC)."]}}